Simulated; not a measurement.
{"formula": "RbMg4Mn6O15", "space_group": "Im-3m", "property": "magnetic ground state among collinear orders", "method": {"name": "r²SCAN", "program": "dft", "known_error": "On oxides and halides that come out as metals without a U in our tests, it told rightly whether a magnet has a net moment or is an antiferromagnet in 25 of 44, and gave moments to 32 of 38 that have no magnetic order. Its competing phases and elements may have used any of our builds. Put on one zero, their energies agreed within 0.13 meV per atom in nine of ten, but about one magnetic run in fifty ended in another state."}, "notes": ["The moments are spins alone, and a site's is that within a sphere whose radius is about 0.4 of its atom's shortest bond.", "A label such as O1 counts that element's sites, in the structure's order.", "The polarisation is averaged over about 0.1 eV.", "Without a U, r²SCAN can turn an insulating oxide or halide with moments into a metal.", "r²SCAN can give a metal moments that are too large, or that the real one lacks, and can choose the wrong order."], "caution": "Some of these results are doubtful; see the notes after them.", "values": {"magnetic_order": "ferromagnetic", "kind_of_order_is_decided_in_this_method": true, "net_moment_μB_per_formula_unit": 21.0, "magnetisation_T": 0.87, "site_moments_μB": {"Mn": 2.96, "O1": 0.06}, "spin_polarisation_at_fermi_level_percent": 100, "whole_band_gap_of_the_insulating_spin_eV": 3.66, "list_of_orders": [{"order": "parallel spins", "energy_meV_per_magnetic_atom": 0}, {"order": "spins opposed in 1/3 of the Mn–Mn pairs at 2.92 Å and none at 4.13 Å", "energy_meV_per_magnetic_atom": 22}, {"order": "spins opposed in 2/3 of the Mn–Mn pairs at 2.92 Å and none at 4.13 Å", "energy_meV_per_magnetic_atom": 39}, {"order": "spins opposed in all of the Mn–Mn pairs at 2.92 Å and none at 4.13 Å", "energy_meV_per_magnetic_atom": 61}, {"order": "spins opposed in half of the Mn–Mn pairs at 2.92 Å and all at 4.13 Å", "energy_meV_per_magnetic_atom": 240}]}, "structure": {"cell": {"a": 8.266}, "sites": [["Rb", "2a", 0, 0, 0], ["Mg", "8c", 0.25, 0.25, 0.25], ["Mn", "12d", 0.25, 0, 0.5], ["O", "6b", 0, 0.5, 0.5], ["O", "24h", 0, 0.2699, 0.2699]], "relaxed_in": "r²SCAN", "starting_structure": "a calculated one from the Materials Cloud three-dimensional crystals database, as copied in the data set Massive Atomic Diversity"}, "ground_state": {"method": "r²SCAN", "program": "dft", "energy_above_hull_meV_per_atom": 0}, "notes_on_the_results": {"notes": ["By their coarse meshes of k-points, the list's energies can be several meV off.", "The pairs that O bridges at over 140° are Mn–O–Mn at 4.13 Å (180°).", "This is the lowest state found from nine collinear starts. The list's distances and energies, per Mn, are from rougher runs with fewer k-points, on the structure relaxed from parallel spins. With the two compared states relaxed and with the full k-points, the best other state lies 17.6 meV per Mn higher. The list leaves out further states, from +87 up.", "It is a half-metal, with its gap in the minority spin."]}}